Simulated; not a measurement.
{"step": "SiF3CH3* → CH3* + SiF3*", "face": "NiSi₂(111)", "about": "Part of a network of reactions for the thermal atomic layer deposition of NiSi2 on itself. The slab was cut from the crystal at rev-vdW-DF2's lattice (a = 5.437 Å), and is 10.9 Å thick, with its lowest 50% of atoms held and Si outermost. In rev-vdW-DF2 it had the lowest surface energy of 18 endings of 9 low-index faces that aren't polar, each in its smallest cell, at chemical potentials midway between those of the film's equilibria with its two neighbouring solids. In rev-vdW-DF2's tests of this slab with Cl, CO and an adatom, a finer k-mesh than the energies' moved an energy of adsorption by up to 0.02 eV (2.5%), a wider cell (where the site was the same) by 0.009 eV (1.1%), and more held layers by 0.01 eV (1.2%), where the percentages are of those energies' mean size.", "method": "Plane-wave PAW DFT in our DFT code. rev-vdW-DF2 made the structures and vibrations, from starts that learned potentials proposed, and r²SCAN+rVV10, optB88-vdW and RPBE are single points on those structures. optB88-vdW is close kin to rev-vdW-DF2, so their agreement shows little, and RPBE has no dispersion, so it binds large fragments too weakly. A star marks what is adsorbed. Each fragment is alone in its cell on a clean face, where a film that grows is crowded and rough. Energies are electronic, with no zero-point energy unless they say so. The slab is Ni36Si72, with its lowest 54 atoms held, in a cell of 1.15 nm² by 30 Å, with a dipole correction. Its k-mesh is 2×2 shifted for structures and 3×3 shifted for energies, which are extrapolated from a Gaussian smearing of 0.2 eV. Each energy had a search for lower electronic states. rev-vdW-DF2's also tested for a magnet, and the other methods have spin only where it found one. Wavenumbers are with the slab held still, so by the reduced mass the stretch of a bond to one of its atoms is too low, by up to about half where that atom is much the lighter. Reactants and products are each at their lowest found, and apart, from runs that aren't among those timed here. For a metal complex that any cycle doses, a whole silane, H2, O2, O3 and N2O, that is only among the forms in which it lands from the gas. Free molecules and solids were relaxed in rev-vdW-DF2 too, in cells and meshes of their own, and each method has one cutoff for them and the slab. Atoms count as bonded within 1.22 times the sum of their covalent radii plus 0.1 Å, and hollows of different stacking aren't told apart.", "search": "The learned potential PET-MAD began 18 scans and 40 guesses with the bonds half made, and refined the lowest, which it also tried at 24 other places. Another learned potential climbed from 32 copies of the lowest tops. DFT tried 3 of the lowest paths, and a lower one may exist. Moves between sites and conformers are taken to be faster than the step. One calculator jumped between all these structures, which is the likely cause of any warning on its trajectory's energy.", "known_errors": ["Against 15 barriers of small molecules on Ru, Rh, Ir and NiAl, derived from measurements (three are those of functionals that match molecular beams, one of them RPBE), the mean absolute error was 0.41 eV (46% of the mean size) in rev-vdW-DF2, 0.50 (55%) in r²SCAN+rVV10, 0.35 (39%) in optB88-vdW and 0.16 (18%) in RPBE. On average rev-vdW-DF2 put the 7 from the gas 0.56 eV (77%) too low, the 5 splittings on the surface 0.29 eV (31%) too low and the 3 recombinations 0.28 eV (22%) too high. In rev-vdW-DF2, 29 differences between them of over 0.2 eV (0.87 on average) were 58% off, and 86% had the right sign. So rev-vdW-DF2 missed our pass mark (0.2 eV and 25%, with differences under 50% off and 85% right in sign). RPBE met it. Trends between faces are barely tested. No measured case had a halogen, a precursor or a large ligand, or was on Mo or a silicide.", "A random 162 steps were searched again on PET-MAD alone, about three times as hard and from another seed. In rev-vdW-DF2 its top was over 0.1 eV lower (about 14% of a typical barrier) in 24, and that much higher in 11. Only 10 of the lower ones were converged saddles that lead to the products, and those were at most 0.5 eV lower.", "As a test of the program alone, VASP made r²SCAN+rVV10 single points on the same structures for 1099 steps of smaller fragments without spin. Its barriers differed from our DFT code's by a mean 0.004 eV (0.6% of their mean size), and by at most 0.03."], "outcome": "The top is a saddle that was converged on DFT's forces, with a negative curvature along its mode. DFT relaxations from its two sides gave the structures before and after it. Those could stop at 0.05 eV/Å, so either may be a shelf and no true minimum.", "top_above_the_reactants_eV": {"rev-vdW-DF2": 1.77, "r²SCAN+rVV10": 1.83, "optB88-vdW": 1.81, "RPBE": 2.09, "range": "0.32 eV, 17% of their mean size (0.06 eV without RPBE)"}, "top_above_the_free_molecule_eV": {"rev-vdW-DF2": 1.5, "r²SCAN+rVV10": 1.52, "optB88-vdW": 1.45, "RPBE": 2.21, "range": "0.76 eV, 46% of their mean size (0.07 eV without RPBE)", "signs": "agree"}, "reaction_energy_eV": {"rev-vdW-DF2": -0.52, "r²SCAN+rVV10": -0.7, "optB88-vdW": -0.51, "RPBE": -0.31, "range": "0.39 eV, 76% of their mean size (0.19 eV without RPBE)", "signs": "agree"}, "rates": {"about": "By transition-state theory, at kT/h over the highest in free energy of the top and the two sides, with no tunnelling, diffusion or count of equivalent paths. Where two fragments meet, a constant is per site, and is to be multiplied by both coverages. The adsorbate's atoms vibrate harmonically on a rigid slab, with imaginary modes and those under 50 cm⁻¹ raised to that, which understates the entropy of what is loosely bound.", "°C": [200, 300, 400], "forward": {"rev-vdW-DF2_zero_point_change_to_the_top_eV": -0.05, "rev-vdW-DF2_prefactor_over_the_top_at_300_°C_per_s": "2.8e+11", "log10_rate_constant_per_s": {"rev-vdW-DF2": [-6.9, -3.7, -1.4], "r²SCAN+rVV10": [-7.5, -4.2, -1.8], "optB88-vdW": [-7.3, -4.0, -1.7], "RPBE": [-10.3, -6.5, -3.8], "range": [3.4, 2.8, 2.4], "range_without_RPBE": [0.6, 0.5, 0.4]}}, "backward": {"rev-vdW-DF2_zero_point_change_to_the_top_eV": -0.03, "rev-vdW-DF2_prefactor_over_the_top_at_300_°C_per_s": "2.3e+12", "log10_rate_constant_per_s": {"rev-vdW-DF2": [-11.7, -7.5, -4.5], "r²SCAN+rVV10": [-14.2, -9.6, -6.3], "optB88-vdW": [-12.1, -7.8, -4.8], "RPBE": [-12.9, -8.5, -5.4], "range": [2.5, 2.1, 1.8], "range_without_RPBE": [2.5, 2.1, 1.8]}}, "from_the_gas": {"about": "Of an ideal gas that is trapped at every collision, and then either leaves or takes this step, on 15 sites a nm².", "collisions_per_site_and_s_at_10_Pa": [8100.0, 7300.0, 6800.0], "log10_chance_per_collision": {"rev-vdW-DF2": [-20.0, -17.1, -15.0], "r²SCAN+rVV10": [-20.3, -17.3, -15.2], "optB88-vdW": [-19.5, -16.7, -14.6], "RPBE": [-27.5, -23.3, -20.3], "range": [8.0, 6.6, 5.7], "range_without_RPBE": [0.8, 0.6, 0.6]}}}, "in_rev-vdW-DF2": {"apart": {"SiF3CH3*": "no bond to the slab", "CH3*": "C to 1 Si", "SiF3*": "Si to 1 Si"}, "along_the_path": {"before": {"eV_against_the_top_on_the_structures_mesh": -1.75, "parting_C1–Si5_Å": 1.83, "bonded": "no bond to the slab"}, "top": {"eV_against_the_top_on_the_structures_mesh": 0.0, "parting_C1–Si5_Å": 2.19, "bonded": "Si to 1 Si"}, "after": {"eV_against_the_top_on_the_structures_mesh": -2.27, "parting_C1–Si5_Å": 4.21, "bonded": "C to 1 Si; Si to 1 Si"}}, "at_the_top": {"bonds_to_the_slab_Å": {"Si5–Si(s)": [2.49]}, "own_bonds_Å": {"C1–H2": 1.09, "C1–H3": 1.09, "C1–H4": 1.09, "C1–Si5": 2.19, "Si5–F6": 1.64, "Si5–F7": 1.61, "Si5–F8": 1.61}, "bader_charge_e": -0.28, "bader_charges_e": {"C1": -0.48, "H2": 0.03, "H3": 0.07, "H4": 0.06, "Si5": 2.61, "F6": -0.86, "F7": -0.85, "F8": -0.85}, "work_function_eV": {"clean": 4.74, "with_it": 5.48}, "largest_move_of_a_slab_atom_Å": 0.11, "wavenumbers_cm-1": "402i 26 50 60 115 121 162 244 256 323 336 351 410 661 745 762 794 855 907 1271 1378 2939 3094 3139", "structure_Å": "C1 0.00 0.00 2.11; H2 0.09 -0.86 1.43; H3 -0.57 -0.20 3.02; H4 0.02 1.03 1.75; Si5 2.15 -0.08 2.52; F6 3.79 -0.19 2.54; F7 1.86 -1.46 3.31; F8 2.02 1.24 3.45; Si(s) 2.37 0.11 0.05"}}, "notes": ["SiF3CH3* is taken as it lands from the gas, with no full bond from its Si to the slab. A form with one may be much lower, and may be the one in which it lands on another face.", "In RPBE the reactant lies above the free molecule at this structure, so that method's rates here mean little."], "run_times": ["a search for a fragment's poses with the learned potential PET-MAD (116 atoms): 716 s on 16 vCPUs (AMD EPYC).", "a search for a step's saddles with the learned potential PET-MAD (116 atoms): 1,290 s on 16 vCPUs (AMD EPYC).", "rev-vdW-DF2 search for a saddle and its ends in our DFT code, with the learned potential PET-MAD choosing the steps, 2 runs (116 atoms): 1,082 to 1,868 s each on 16 vCPUs (Intel Xeon).", "rev-vdW-DF2 relaxation of a slab in our DFT code (108 atoms): 33 s on 16 vCPUs (AMD EPYC).", "rev-vdW-DF2 single point on a slab in our DFT code, with a search for lower electronic states, 3 runs (108 to 116 atoms): 26 to 405 s each on 16 vCPUs (AMD EPYC).", "r²SCAN+rVV10 single point on a slab in our DFT code, with a search for lower electronic states, 2 runs (108 to 116 atoms): 154 to 295 s each on 16 vCPUs (AMD EPYC).", "optB88-vdW single point on a slab in our DFT code, with a search for lower electronic states, 2 runs (108 to 116 atoms): 47 to 76 s each on 16 vCPUs (AMD EPYC).", "RPBE single point on a slab in our DFT code, with a search for lower electronic states, 2 runs (108 to 116 atoms): 34 to 98 s each on 16 vCPUs (AMD EPYC, Intel Xeon).", "searches for saddles and their ends with a learned potential, and not DFT (116 atoms): 9 s on one shared H100.", "rev-vdW-DF2 force constants of an adsorbate by finite differences in our DFT code, 2 runs (116 atoms): 348 to 648 s each on 16 vCPUs (AMD EPYC, Intel Xeon)."]}